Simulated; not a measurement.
{"formula": "Li3Sr2USe6", "space_group": "C2/m", "property": "effective masses", "method": {"name": "r²SCAN+rVV10 without spin–orbit coupling or phonons, as the bare bands' conductivity masses, averaged over each edge's carriers at 300 K", "program": "The DFT code and BoltzTraP2 26.3.1"}, "notes": ["A carrier's mass is the harmonic mean over directions.", "The distance to the next band is the least at one k-point, among the states within 0.1 eV of the edge.", "The moments are held in their order, which a real crystal may have lost at 300 K. Another order, even of nearly the same energy, can halve or double a heavy mass.", "Values are capped at 50 mₑ. A heavier mass is only rough, and the interpolation's noise can make it far too light.", "In reality an actinide's 5f bands are much changed by spin–orbit coupling and by correlation, which are left out, so the figures for any edge that is made of them are only a rough guide.", "The remaining notes are on the crystal's structure and ground state.", "A partly filled 5f shell has several states in r²SCAN, and a calculation can end in one that is up to 0.1 eV per atom above the lowest, with another gap and another ranking of the magnetic orders.", "The ground state's moments on uranium are the spins alone, without the orbital moments that spin–orbit coupling brings. The real moments on uranium, and their order, may be quite different, or they may vanish.", "r²SCAN puts the filled 5f levels of uranium too high and the empty ones too low, so the real gap may be much wider than r²SCAN's.", "With spin–orbit coupling a gap in r²SCAN+rVV10 is usually too narrow, so it needn't be nearer the real one than the gap without.", "r²SCAN+rVV10 can choose the wrong magnetic order, or give one to a crystal that really has none."], "caution": "Some of these results are doubtful; see the notes after them.", "structure": {"cell": {"a": 7.289, "b": 12.988, "c": 6.798, "beta": 109.58}, "sites": [["Li", "2a", 0, 0, 0], ["Li", "4g", 0, 0.3663, 0], ["Sr", "4h", 0, 0.1711, 0.5], ["U", "2d", 0, 0.5, 0.5], ["Se", "4i", 0.2653, 0, 0.7452], ["Se", "8j", 0.2306, 0.3511, 0.7609]], "relaxed_in": "r²SCAN+rVV10", "starting_structure": "a calculated one from the Alexandria database"}, "values": {"electron_mass_mₑ": 8.1, "electron_masses_by_direction_mₑ": {"along a": 4.8, "along b": 6.8, "normal to the ab plane": "over 50"}, "electron_density_of_states_mass_mₑ": 13, "effective_density_of_conduction_states_at_300_K_per_cm3": 1.2e+21, "distance_to_the_next_conduction_band_of_its_spin_eV": 0.0, "hole_mass_mₑ": "over 50", "hole_masses_by_direction_mₑ": {"at 3° from c": "over 50", "at 3° from the normal to the bc plane": "over 50", "along b": "over 50"}, "hole_density_of_states_mass_mₑ": 24, "effective_density_of_valence_states_at_300_K_per_cm3": 2.9e+21, "distance_to_the_next_valence_band_of_its_spin_eV": 0.1}, "ground_state": {"method": "r²SCAN+rVV10", "program": "dft", "energy_above_hull_meV_per_atom": 20, "magnetic_order": "antiferromagnetic"}, "notes_on_the_results": {"notes": ["Electrons: 4.83 mₑ along a, 6.77 along b and 66 normal to the ab plane, with a harmonic mean of 8.11. Their density-of-states mass, with all bands and valleys, is 12.9 mₑ. At the edge's own wavevector, the next band of its spin lies 0.11 eV higher. Among the states within 0.1 eV of the edge, that vertical distance falls to zero.", "Holes: 830 mₑ at 3° from c, 1000 at 3° from the normal to the bc plane and 1900 along b, with a harmonic mean of 1100. Their density-of-states mass, with all bands and valleys, is 23.6 mₑ. At the edge's own wavevector, the next band of its spin lies 0.33 eV lower. Among the states within 0.1 eV of the edge, that vertical distance falls to about 0.10 eV.", "The magnetic cell is twice as large as the crystal's primitive cell. That folds the bands, so the next band can be the same one, brought from another wavevector.", "The remaining notes are on the crystal's structure and ground state.", "The ground state's band edges weren't searched for again with spin–orbit coupling, so its gap with that may be too wide."], "on_the_method": {"known_error": "We have no test on magnets or on bands as narrow as its electrons' and holes', whose masses depend strongly on the functional, and whose real carriers often hop as small polarons."}}, "run_times": {"this_property": ["r²SCAN+rVV10 single point with band energies, 6 runs (24 atoms, 60 k-points, spin-polarised): from 28 s (bands at 2 k-points) to 7.4 min (bands at 320 k-points) on 16 vCPUs (Intel Xeon), summing to 24 min.", "BoltzTraP2, band interpolation and Boltzmann transport (24 atoms, 24 bands, 484 irreducible k-points): 8 s on 4 vCPUs (AMD EPYC).", "Together these used 6.5 vCPU-hours."]}}